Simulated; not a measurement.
{"formula": "MoMn5Co6", "space_group": "Immm", "property": "Bader charges", "method": {"name": "r²SCAN, with Bader's analysis of the density", "program": "our DFT code", "known_error": "In our tests on over 100 crystals, our DFT code's and VASP's mean charges of an element differed by 0.01 e in the median, and by about 0.3 e at most, in perchlorates, where our DFT code's match a calculation with all the electrons."}, "notes": ["A Bader charge is not an oxidation state: in a salt it's usually smaller, and in an alloy it also counts how the atoms share the space.", "Our own script averages the atoms' charges, and gives any maximum of the density on a bond between two like atoms of a non-metal or metalloid to those atoms.", "Electrons between the atoms, as in an electride, count as an atom's unless the density has a maximum there.", "The remaining notes are on the crystal's structure and ground state.", "r²SCAN puts the magnetic metals Cr, Fe and Co too low in energy beside many of their compounds, so one that has been made can seem unstable, most of all where that element is among its competing phases.", "r²SCAN can give a metal moments that are too large, or that the real one lacks, and can choose the wrong order.", "r²SCAN's large moments on Mn made several metals' volumes over 5% too large in our tests."], "structure": {"cell": {"a": 4.075, "b": 5.784, "c": 12.215}, "sites": [["Mo", "2a", 0, 0, 0], ["Mn", "2d", 0.5, 0, 0.5], ["Mn", "4i", 0, 0, 0.3328], ["Mn", "4j", 0.5, 0, 0.1692], ["Co", "4h", 0, 0.2506, 0.5], ["Co", "8l", 0, 0.2491, 0.1656]], "relaxed_in": "r²SCAN", "starting_structure": "a calculated one from the Alexandria database"}, "values": {"mean_charges_e": {"Mo": 0.5, "Mn": 0.48, "Co": -0.48}, "mean_basin_volumes_Å3": {"Mo": 13.8, "Mn": 10.9, "Co": 12.6}}, "ground_state": {"method": "r²SCAN", "program": "our DFT code", "energy_above_hull_meV_per_atom": 35, "magnetic_order": "ferromagnetic"}, "run_times": {"this_property": ["Our DFT code, r²SCAN single point with Bader charges (12 atoms, 576 k-points, spin-polarised): 39 s on 16 vCPUs (AMD EPYC)."]}}